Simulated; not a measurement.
{"formula": "LaTiNbO6", "space_group": "P-31c", "property": "band gap under pressure", "method": {"name": "r²SCAN, from cells of slightly less and more volume with the shape and atoms relaxed, at 0 K", "program": "dft", "known_error": "In our tests of r²SCAN on nine mostly stiff crystals without moments, the gap's dE/d ln V was on average 1.0 eV from the measured one and its dE/dP 7 meV per GPa, though a soft crystal's error per GPa can be many times that."}, "notes": ["The remaining notes are on the crystal's structure and ground state.", "In a wide-gap oxide of Ti, V, Nb, Ta, Mo or W, the gap in r²SCAN is typically 0 to 15% below the measured edge of absorption, by our tests."], "caution": "Some of these results are doubtful; see the notes after them.", "structure": {"cell": {"a": 5.216, "c": 10.322}, "sites": [["La", "2b", 0, 0, 0], ["Ti", "2c", "1/3", "2/3", 0.25], ["Nb", "2d", "2/3", "1/3", 0.25], ["O", "12i", 0.0035, 0.3758, 0.1444]], "relaxed_in": "r²SCAN", "starting_structure": "a calculated one from the Alexandria database"}, "values": {"gap_slope_with_pressure_meV_per_GPa": 5.6, "gap_slope_with_log_volume_eV": -0.79, "least_direct_gap_slope_with_log_volume_eV": -1.14, "hydrostatic_bulk_modulus_GPa": 141}, "ground_state": {"method": "r²SCAN", "program": "dft", "energy_above_hull_meV_per_atom": 23, "band_gap_eV": 3.87, "magnetic_order": "none"}, "notes_on_the_results": {"notes": ["With 2% less and more volume (steps of 0.02 in ln V), and the shape and atoms relaxed, the pressure changes by +2.93 and −2.72 GPa, which is a bulk modulus of 141 GPa. Each 1% of volume changes a by 0.20% and c by 0.60%.", "The r²SCAN gap changes by +17 meV when squeezed and by −15 meV when stretched, so dE/d ln V is −0.79 eV and dE/dP is 5.6 meV per GPa.", "The least direct gap changes by +22 meV when squeezed and by −24 meV when stretched, so its dE/d ln V is −1.14 eV and its dE/dP is 8.0 meV per GPa.", "A slope of under 1 eV in the volume is within the method's error, so even its sign is unsure.", "The remaining notes are on the crystal's structure and ground state.", "The crystal lies 23 meV per atom above another structure of this formula, one from the Materials Project in space group Pna2_1."]}, "run_times": {"this_property": ["r²SCAN relaxation in a fixed cell, 5 runs (18 atoms, 196 k-points): from 6 s (2 steps) to 10 s (4 steps) on 16 vCPUs (AMD EPYC), summing to 40 s.", "r²SCAN single point with band energies, 3 runs (18 atoms, 48 k-points): from 9 s (bands at 31 k-points) to 12 s (bands at 33 k-points) on 4 vCPUs, summing to 31 s.", "Together these used 13 vCPU-minutes."]}}